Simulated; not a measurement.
{"formula": "Er3CrS6", "space_group": "Pnnm", "property": "phonon spectrum", "method": {"name": "harmonic phonons by finite displacements in r²SCAN", "program": "Our DFT code for the forces and phonopy 4.13 for the interpolation, with our own scripts for the force constants and sums", "known_error": "In our tests of r²SCAN on magnetic insulators, mostly with a U, the highest optical frequency at Γ, without any longitudinal shift, was typically 1% from the measured one and at worst 35% (17 crystals), and the entropy, which lacks the spins' part, up to 22% too low (4)."}, "notes": ["The force constants are from frozen waves at 8 distinct wavevectors, on a superlattice that is at least 7 Å across.", "The LO–TO splitting is from Born charges and ε∞ found by perturbation theory in our DFT code with PBEsol+U, on the crystal as relaxed in PBEsol+U, with a U of 2.8 eV on Cr, so the longitudinal modes and the highest frequency are less sure than the rest.", "The optical frequencies at Γ are without the shift of the longitudinal modes.", "On a superlattice under 10 Å across the displacements may be off by 5% or more, since it has few of the long waves on which they rest.", "The sums over the modes are given whether or not the crystal survives to each temperature, and leave out anharmonicity, thermal expansion and the spins' part.", "The sums also lack the part of the 4f electrons that are held in the core.", "An instability between the calculated wavevectors could be missed, as could a weak one to a uniform strain.", "The Debye temperature is that of a Debye spectrum with the same mean frequency, and can lie far from the usual one, which rests on the sound waves.", "The dispersion's lines are in the reciprocal axes of the conventional cell, and run from Γ up to the wave that doubles the primitive cell. A point with * is interpolated, which is least sure for the lowest branches, and can make a real mode imaginary. At ζ = 0 the longitudinal modes have their shift for that direction. On a superlattice under 10 Å across, a low mode with * can be off by half or more, as one was in our test of HfVGe. Only the lowest and the highest modes are listed, and … stands for the rest.", "Wavevectors q are in the reciprocal axes of the conventional cell.", "Our tests of these vibrations against measurement had no crystal with a partly filled 4f shell in the core.", "The remaining notes are on the crystal's structure and ground state.", "Er is calculated as trivalent, with its 4f electrons held in the core, so their moment and levels are left out. Its PAW file is pslibrary's, regenerated with an added f projector that was set by agreement with VASP.", "r²SCAN can choose the wrong magnetic order, or give one to a crystal that really has none."], "caution": "The crystal's structure or ground state is in some doubt; see the notes after the results.", "values": {"has_imaginary_modes": false, "highest_frequency_cm-1": 407, "optical_frequencies_at_gamma_cm-1": [45, 52, 57, 58, 59, 60, 62, 62, 65, 67, 68, 72, 74, 74, 78, 79, 81, 84, 86, 88, 92, 95, 98, 101, 106, 107, 111, 113, 115, 115, 119, 120, 124, 129, 129, 130, 135, 136, 145, 152, 154, 165, 166, 175, 178, 185, 186, 194, 200, 200, 202, 203, 208, 211, 213, 214, 215, 220, 223, 224, 225, 226, 227, 228, 230, 235, 235, 239, 242, 243, 244, 245, 245, 245, 245, 249, 251, 253, 256, 258, 261, 263, 263, 266, 267, 270, 271, 273, 275, 275, 277, 279, 282, 284, 287, 294, 297, 302, 304, 304, 307, 315, 317, 318, 319, 324, 324, 330, 333, 335, 337, 343, 345, 377, 378, 400, 404], "highest_longitudinal_frequency_at_gamma_cm-1": 407, "frequencies_at_zone_boundary_cm-1": {"q = (0, 1/2, 0)": [27, 27, 32, 32, 49, 49, 58, 58, 62, 62, 64, 64, 69, 69, 69, 69, 78, 78, 83, 83, 83, 83, 86, 86, 97, 97, 105, 105, 107, 107, 116, 116, 119, 119, 122, 122, 127, 127, 137, 137, 140, 140, 157, 157, 166, 166, 179, 179, 186, 186, 199, 199, 200, 200, 207, 207, 211, 211, 213, 213, 223, 223, 223, 223, 226, 226, 230, 230, 235, 235, 240, 240, 244, 244, 245, 245, 247, 247, 249, 249, 257, 257, 260, 260, 264, 264, 270, 270, 271, 271, 274, 274, 278, 278, 281, 281, 292, 292, 298, 298, 302, 302, 304, 304, 316, 316, 322, 322, 324, 324, 329, 329, 340, 340, 348, 348, 378, 378, 404, 404], "q = (1/2, 0, 0)": [31, 31, 35, 35, 48, 48, 56, 56, 62, 62, 64, 64, 67, 67, 71, 71, 77, 77, 83, 83, 83, 83, 87, 87, 95, 95, 103, 103, 112, 112, 115, 115, 119, 119, 119, 119, 129, 129, 136, 136, 142, 142, 156, 156, 165, 165, 181, 181, 182, 182, 200, 200, 203, 203, 210, 210, 211, 211, 212, 212, 222, 222, 226, 226, 227, 227, 228, 228, 236, 236, 242, 242, 243, 243, 245, 245, 249, 249, 253, 253, 258, 258, 260, 260, 262, 262, 266, 266, 270, 270, 272, 272, 274, 274, 283, 283, 287, 287, 302, 302, 304, 304, 307, 307, 317, 317, 318, 318, 325, 325, 332, 332, 339, 339, 346, 346, 378, 378, 404, 404], "q = (1/2, 1/2, 0)": [35, 35, 41, 41, 45, 45, 47, 47, 67, 67, 69, 69, 74, 74, 74, 74, 76, 76, 79, 79, 84, 84, 84, 84, 90, 90, 96, 96, 113, 113, 116, 116, 118, 118, 119, 119, 133, 133, 137, 137, 142, 142, 157, 157, 162, 162, 180, 180, 190, 190, 200, 200, 201, 201, 208, 208, 211, 211, 212, 212, 224, 224, 225, 225, 225, 225, 228, 228, 236, 236, 242, 242, 243, 243, 244, 244, 253, 253, 253, 253, 255, 255, 258, 258, 260, 260, 269, 269, 270, 270, 273, 273, 275, 275, 284, 284, 292, 292, 295, 295, 302, 302, 304, 304, 314, 314, 324, 324, 328, 328, 330, 330, 337, 337, 349, 349, 378, 378, 403, 403], "q = (0, 0, 1/2)": [67, 67, 69, 69, 75, 75, 76, 76, 84, 84, 85, 85, 89, 89, 91, 91, 96, 96, 98, 98, 105, 105, 108, 108, 120, 120, 128, 128, 132, 132, 139, 139, 142, 142, 155, 155, 167, 167, 171, 171, 178, 178, 192, 192, 197, 197, 200, 200, 202, 202, 207, 207, 208, 208, 211, 211, 215, 215, 219, 219, 226, 226, 230, 230, 237, 237, 241, 241, 241, 241, 248, 248, 249, 249, 256, 256, 261, 261, 261, 261, 266, 266, 267, 267, 269, 269, 274, 274, 277, 277, 278, 278, 283, 283, 286, 286, 293, 293, 294, 294, 298, 298, 300, 300, 303, 303, 307, 307, 308, 308, 321, 321, 325, 325, 330, 330, 372, 372, 393, 393], "q = (0, 1/2, 1/2)": [67, 67, 69, 69, 75, 75, 76, 76, 84, 84, 85, 85, 90, 90, 91, 91, 95, 95, 98, 98, 106, 106, 108, 108, 122, 122, 127, 127, 129, 129, 140, 140, 145, 145, 152, 152, 169, 169, 172, 172, 177, 177, 191, 191, 198, 198, 199, 199, 202, 202, 203, 203, 210, 210, 214, 214, 215, 215, 217, 217, 226, 226, 230, 230, 236, 236, 240, 240, 243, 243, 248, 248, 253, 253, 254, 254, 258, 258, 263, 263, 265, 265, 269, 269, 269, 269, 272, 272, 275, 275, 280, 280, 284, 284, 285, 285, 292, 292, 296, 296, 298, 298, 301, 301, 302, 302, 305, 305, 308, 308, 323, 323, 324, 324, 330, 330, 372, 372, 393, 393], "q = (1/2, 0, 1/2)": [68, 68, 68, 68, 75, 75, 76, 76, 82, 82, 86, 86, 88, 88, 92, 92, 95, 95, 98, 98, 104, 104, 109, 109, 119, 119, 131, 131, 133, 133, 138, 138, 140, 140, 157, 157, 168, 168, 169, 169, 178, 178, 191, 191, 199, 199, 200, 200, 203, 203, 203, 203, 210, 210, 213, 213, 215, 215, 216, 216, 230, 230, 232, 232, 235, 235, 239, 239, 242, 242, 249, 249, 251, 251, 255, 255, 258, 258, 261, 261, 263, 263, 265, 265, 271, 271, 271, 271, 277, 277, 280, 280, 284, 284, 284, 284, 292, 292, 296, 296, 296, 296, 302, 302, 303, 303, 308, 308, 310, 310, 322, 322, 324, 324, 330, 330, 372, 372, 393, 393], "q = (1/2, 1/2, 1/2)": [68, 68, 68, 68, 75, 75, 76, 76, 83, 83, 86, 86, 90, 90, 91, 91, 96, 96, 98, 98, 104, 104, 108, 108, 121, 121, 128, 128, 131, 131, 138, 138, 144, 144, 154, 154, 168, 168, 171, 171, 176, 176, 192, 192, 195, 195, 200, 200, 203, 203, 206, 206, 209, 209, 214, 214, 214, 214, 216, 216, 230, 230, 233, 233, 235, 235, 237, 237, 244, 244, 251, 251, 251, 251, 254, 254, 259, 259, 260, 260, 261, 261, 266, 266, 267, 267, 274, 274, 275, 275, 284, 284, 284, 284, 285, 285, 293, 293, 293, 293, 300, 300, 300, 300, 304, 304, 306, 306, 309, 309, 323, 323, 324, 324, 330, 330, 372, 372, 393, 393]}, "dispersion_cm-1": {"(ζ, 0, 0)": {"ζ = 0": [0, 0, 0, 47, 52, 57, 58, 59, 60, 62, 62, 67, 67, 68, 72, 74, 74, "…", 346, 377, 378, 400, 407], "ζ = 1/4*": [16, 18, 30, 42, 49, 52, 53, 60, 60, 61, 61, 66, 67, 70, 74, "…", 346, 378, 378, 402, 406], "ζ = 1/2": [31, 31, 35, 35, 48, 48, 56, 56, 62, 62, 64, 64, 67, 67, 71, 71, 77, 77, 83, 83, 83, 83, 87, 87, 95, 95, 103, 103, 112, 112, "…", 332, 332, 339, 339, 346, 346, 378, 378, 404, 404]}, "(0, ζ, 0)": {"ζ = 0": [0, 0, 0, 45, 52, 57, 58, 59, 60, 62, 62, 65, 67, 68, 72, 74, 74, "…", 346, 377, 378, 403, 404], "ζ = 1/4*": [14, 16, 25, 43, 46, 50, 60, 62, 63, 64, 64, 66, 66, 68, 72, "…", 347, 377, 378, 403, 404], "ζ = 1/2": [27, 27, 32, 32, 49, 49, 58, 58, 62, 62, 64, 64, 69, 69, 69, 69, 78, 78, 83, 83, 83, 83, 86, 86, 97, 97, 105, 105, 107, 107, "…", 329, 329, 340, 340, 348, 348, 377, 377, 404, 404]}, "(0, 0, ζ)": {"ζ = 0": [0, 0, 0, 45, 52, 57, 58, 59, 60, 62, 62, 65, 67, 68, 72, 74, 74, "…", 345, 377, 378, 400, 404], "ζ = 1/4*": [58, 58, 65, 66, 68, 70, 71, 73, 74, 76, 80, 84, 87, 90, 90, "…", 331, 374, 374, 396, 396], "ζ = 1/2": [67, 67, 69, 69, 75, 75, 76, 76, 84, 84, 85, 85, 89, 89, 91, 91, 96, 96, 98, 98, 105, 105, 108, 108, 120, 120, 128, 128, 132, 132, "…", 321, 321, 325, 325, 330, 330, 372, 372, 393, 393]}}, "density_of_states": {"bin_width_cm-1": 25, "percent_of_modes": [0, 1, 7, 11, 7, 6, 5, 6, 10, 9, 13, 10, 9, 3, 1, 2, 0]}, "mean_frequency_cm-1": 207, "mean_frequency_by_element_cm-1": {"Er": 107, "Cr": 227, "S": 254}, "debye_temperature_of_the_mean_frequency_K": 397, "widest_gap_cm-1": 23, "branch_groups": [{"branches": 116, "range_cm-1": [0, 349], "kinetic_energy_percent": {"S": 59, "Er": 31}}, {"branches": 2, "range_cm-1": [372, 378], "kinetic_energy_percent": {"S": 99}}, {"branches": 2, "range_cm-1": [393, 407], "kinetic_energy_percent": {"S": 72, "Cr": 28}}], "zero_point_energy_meV_per_atom": 38.5, "vibrational_free_energy_meV_per_atom": {"50 K": 38, "100 K": 35, "200 K": 20, "298 K": -6, "600 K": -126, "1000 K": -343}, "vibrational_entropy_J_per_K_mol_atoms": {"50 K": 2.6, "100 K": 8.7, "200 K": 20.5, "298 K": 29.2, "600 K": 45.7, "1000 K": 58.3}, "isochoric_heat_capacity_J_per_K_mol_atoms": {"50 K": 5.3, "100 K": 13.0, "200 K": 20.4, "298 K": 22.7, "600 K": 24.3, "1000 K": 24.7}, "isochoric_specific_heat_at_298_K_J_per_g_K": 0.304, "mean_on_site_force_constant_N_per_m": {"Er": 134, "Cr": 177, "S": 129}, "rms_displacement_along_one_axis_at_298_K_Å": {"Er": 0.077, "Cr": 0.072, "S": 0.078}, "rms_displacement_along_one_axis_at_0_K_Å": {"Er": 0.033, "Cr": 0.041, "S": 0.048}, "rms_displacement_by_axis_at_298_K_Å": {"Er": {"a": 0.082, "b": 0.081, "c": 0.068}, "Cr": {"a": 0.073, "b": 0.071, "c": 0.073}, "S": {"a": 0.08, "b": 0.077, "c": 0.076}}}, "structure": {"cell": {"a": 13.188, "b": 15.859, "c": 3.729}, "sites": [["Er", "4g", 0.2441, 0.0993, 0], ["Er", "4g", 0.3175, 0.8526, 0], ["Er", "4g", 0.4518, 0.2785, 0], ["Cr", "2a", 0, 0, 0], ["Cr", "2c", 0, 0.5, 0], ["S", "4g", 0.1049, 0.2474, 0], ["S", "4g", 0.119, 0.8902, 0], ["S", "4g", 0.1815, 0.4799, 0], ["S", "4g", 0.1879, 0.7103, 0], ["S", "4g", 0.4162, 0.576, 0], ["S", "4g", 0.4792, 0.0984, 0]], "relaxed_in": "r²SCAN", "starting_structure": "a measured one from the Crystallography Open Database"}, "ground_state": {"method": "r²SCAN", "program": "our DFT code", "energy_above_hull_meV_per_atom": 8, "magnetic_order_without_4f_moments": "ferromagnetic", "kind_of_order_is_decided_in_this_method": false}, "notes_on_the_results": {"notes": ["The zone's boundary is listed only where a wave doubles the cell. The softest mode there has 71% of its kinetic energy on Er and 23% on S, and moves the atoms mostly along a. Er moves furthest.", "The forces are those of its calculated ferromagnetic order at 0 K.", "The remaining notes are on the crystal's structure and ground state.", "The magnetic order is undecided, since the lowest states are too close to rank with confidence.", "The gap depends on the order: in r²SCAN and on the same k-points, another state, with opposed spins and no net moment, has a gap that is 0.09 eV wider.", "Without a U, the gap in r²SCAN of a compound with moments on an open d shell can be several times too narrow."]}, "run_times": {"this_property": ["Our DFT code, r²SCAN single point, 169 runs (spin-polarised): from 99 s (40 atoms, 80 k-points) to 19 min (80 atoms, 40 k-points) on 16 vCPUs, summing to 24 h.", "Our DFT code, PBEsol+U single point, 6 runs (40 atoms, 12 k-points, spin-polarised): 2.8 to 4.2 min each on 4 vCPUs (Intel Xeon), summing to 21 min.", "Our DFT code, PBEsol+U single point, 2 runs (40 atoms, spin-polarised): 87 s (60 k-points) and 2.2 min (64 k-points) on 16 vCPUs (Intel Xeon).", "Our DFT code, PBEsol+U search for the lowest filling of the orbitals (40 atoms, 4 k-points, spin-polarised, light settings): 1.8 min on 4 vCPUs (Intel Xeon).", "Our DFT code, PBEsol+U relaxation (40 atoms, 28 k-points, spin-polarised, 9 steps): 12 min on 16 vCPUs (Intel Xeon).", "Our DFT code, PBEsol+U single point with band energies, 2 runs (40 atoms, 60 k-points, spin-polarised): 97 s (bands at 4 k-points) and 13 min (bands at 74 k-points) on 16 vCPUs (Intel Xeon).", "Our DFT code, PBEsol+U DFPT permittivity and Born charges with their ground state (40 atoms, 60 k-points, 720-point k-mesh for the field's response in a reduced basis, spin-polarised): 49 min on 32 vCPUs (Intel Xeon).", "phonopy, phonon spectrum and thermal properties from given force constants (40 atoms): 8 s on 4 vCPUs (AMD EPYC).", "phonopy, phonon density of states from given force constants (40 atoms): 4 s on 4 vCPUs (AMD EPYC).", "phonopy, phonon dispersion from given force constants (40 atoms): 2 s on 4 vCPUs (AMD EPYC).", "Together these used 417 vCPU-hours."]}}